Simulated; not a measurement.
{"material": "amorphous SiO₂/largely crystalline HfO₂ with an oxide layer of Zr, at 3.6×10¹⁴ cations/cm²", "family": "thinner and thicker dipole layers between amorphous silica and largely crystalline hafnia", "design": {"dopant": "Zr", "codopant": null, "share": 50, "cations": 4}, "added_cations_1e14_per_cm2": {"Zr": 3.63}, "method": "Learned potentials made this structure. NEP89 quenched the two films, and PET-MAD relaxed them, and then, with every mass set to 25 u, melted the middle of the stack at 5000 K, held it at 3200 K for 4.5 ps, cooled it to 1400 K in 9 ps and then to 100 K, and relaxed it. r²SCAN at 500 eV (PAW, Γ point, dipole correction) then relaxed it for up to 12 steps, towards 0.12 eV/Å. Atoms tagged 0 stayed where the potentials put them, and those tagged 2 moved as one body. The undoped stacks' and crystalline oxides' values were calculated beforehand in the DFT code, with the same PAW files. A threshold shift is the vacuum step of a blank, which is the same stack with a layer of HfO₂, less this stack's. The blank's layer has as many cations as this one. What HSE06 adds to the blank is taken from a blank with eight. No cell was tested for whether bonds still join the silica to the hafnia.", "check_against_measurements": "At this dose the method failed its check. With La, Al and Y, mean shifts from the blank were 0.165 V off, where predicting no shift gives 0.166, though the three came out in the measured order. From the stack with no layer, which wasn't the check's zero, they were 0.05 V off. The measured values were interpolated or scaled from other doses, and the other elements and quantities are unchecked at this one. No measured shift was compared for Zr.", "limits": "There is no silicon channel, gate metal or fixed charge, and the layer was put at the interface by hand. The potentials have no explicit long-range electrostatics. PET-MAD's energies favour large dipoles more than r²SCAN's do, so it probably exaggerates differences between layers. The slab's free faces can set its gap. The melt's height is fixed by an assumed volume for each oxide, which the added thickness mostly repeats.", "note": "This is one small glass. Its step scatters from glass to glass by 0.6 to 1.2 V, depending on the layer, so only the mean of many is a prediction. A state's shares are as the DFT code divides it among the atoms, and another division would give other shares.", "zero_of_the_shifts": "The blank only adds HfO₂ to HfO₂, which should shift nothing, yet its vacuum step lies 0.21 ± 0.05 V from that of the stack with no layer, for an unknown cause. So the zero of these shifts is unsure by about that much, and those from the blank were mostly more negative than the measured ones. This layer's mean shift is negative from the blank and positive from the stack with no layer, so the calculation doesn't show which way it moves a threshold.", "threshold_shift_of_all_cells_V": {"mean": -0.005, "standard_error": 0.066, "cells": 126, "mean_from_the_stack_with_no_layer": 0.207}, "r2SCAN": {"vacuum_step_hafnia_less_silica_eV": -1.035, "slab_gap_eV": 3.543, "highest_filled_state_shares": {"O": 0.94, "Si": 0.0, "Hf": 0.05, "Zr": 0.01}, "lowest_empty_state_shares": {"O": 0.41, "Si": 0.0, "Hf": 0.4, "Zr": 0.19}, "threshold_shift_V": -0.048, "largest_force_left_eV_per_angstrom": 0.086, "dopants": {"Zr": {"effective_coordination_number": 4.98, "oxygen_bond_angstrom": 2.056, "share_of_its_oxygens_on_Si": 0.48, "share_of_its_oxygens_on_Hf": 0.71}}, "Si_O_Si_bridges": 41, "oxygens_on_one_Si": 15, "O_O_bonds": 0}, "structure_from_the_learned_potentials": {"cell_angstrom": [10.5, 10.5, 28.0], "elements": "O O Si Si Si Si O Si O O O Si O O O O O O O O Si Si Si Si O O O O O O O Si O O O O O O Si O Si O O O Si Si Si Si O O Si Si Si O O O Si O O O O O O Si Si Si O O O O O O Hf O O O Hf O Hf O O Hf Hf O Hf O O O O Hf O Hf Hf O O O O O O O O O O O O O O O O Hf O O Hf Hf O Hf O O O O Hf Hf Hf O Hf Hf Hf Hf O O O O O O Hf O O O O Hf Hf O O Hf Zr O Zr Zr O O Zr O O O O O", "tags": "010000111110011101010010010000100010011011011011111011111011000100110000112111222221222122211122112221212111111212222112121212211211222112112121111111111111", "positions_angstrom": [[1.488, 1.186, 7.019], [3.716, 1.567, 9.749], [5.208, 3.607, 6.363], [2.001, 6.512, 8.584], [0.108, 1.765, 7.714], [2.524, 10.424, 6.793], [0.055, 3.757, 11.234], [7.028, 5.287, 15.109], [3.514, 4.199, 10.12], [5.05, 2.648, 11.749], [7.193, 0.665, 14.419], [10.142, 4.735, 8.014], [2.964, 9.984, 8.312], [5.952, 9.002, 12.589], [4.559, 9.629, 10.382], [8.281, 8.855, 15.056], [0.076, 7.246, 5.22], [9.571, 8.028, 10.34], [6.92, 10.474, 6.232], [8.764, 2.044, 16.618], [5.449, 0.636, 6.566], [6.545, 5.991, 6.505], [3.606, 5.792, 10.878], [3.738, 6.014, 6.228], [5.057, 3.62, 7.98], [6.549, 3.743, 9.963], [7.717, 6.801, 5.749], [5.443, 2.107, 5.886], [2.614, 6.814, 5.396], [1.752, 9.341, 5.861], [2.506, 6.761, 10.097], [5.653, 4.68, 9.043], [9.348, 0.839, 7.204], [1.266, 7.563, 7.588], [4.171, 0.944, 14.363], [9.539, 5.99, 7.193], [3.376, 6.123, 7.813], [4.37, 7.295, 11.83], [9.035, 4.176, 10.83], [9.103, 8.836, 6.334], [2.971, 10.464, 13.998], [0.427, 1.846, 9.336], [10.342, 3.314, 7.233], [0.003, 1.229, 11.82], [6.436, 3.528, 11.572], [9.23, 7.217, 6.149], [3.669, 2.75, 10.824], [0.163, 1.193, 13.414], [5.149, 5.815, 10.214], [9.095, 4.328, 9.213], [0.728, 2.31, 10.868], [4.172, 0.146, 9.191], [4.497, 8.932, 11.836], [8.052, 3.131, 11.673], [8.701, 5.684, 11.379], [0.33, 6.739, 12.529], [9.509, 7.096, 11.69], [7.96, 9.428, 8.429], [2.223, 2.429, 11.505], [8.111, 10.069, 11.116], [6.523, 4.466, 5.937], [3.907, 4.44, 5.8], [3.986, 0.092, 6.046], [8.142, 8.891, 9.978], [1.427, 7.761, 5.971], [8.323, 10.082, 7.002], [6.29, 4.861, 12.464], [2.952, 5.225, 12.282], [5.176, 6.732, 6.038], [1.083, 5.178, 8.624], [6.45, 5.825, 8.156], [5.37, 0.556, 8.185], [5.594, 0.565, 15.67], [5.326, 9.032, 15.301], [7.455, 4.337, 20.958], [0.227, 0.145, 16.956], [7.825, 9.735, 13.062], [9.269, 5.491, 19.179], [7.456, 8.118, 22.337], [0.461, 6.872, 20.756], [3.956, 4.343, 20.968], [5.706, 5.454, 21.241], [3.954, 8.121, 22.343], [2.587, 8.041, 17.518], [5.706, 0.21, 21.25], [0.456, 4.342, 20.967], [9.206, 1.572, 22.73], [3.979, 0.085, 17.134], [2.205, 1.577, 22.737], [3.956, 2.873, 22.361], [5.706, 1.574, 22.727], [6.928, 8.042, 16.258], [7.359, 1.562, 18.481], [0.176, 3.524, 17.766], [2.206, 9.27, 22.774], [2.206, 4.022, 22.78], [1.651, 0.832, 13.846], [9.158, 0.78, 19.078], [9.202, 4.018, 22.779], [0.459, 9.596, 20.957], [3.948, 1.624, 20.774], [5.184, 7.754, 17.47], [2.204, 6.827, 22.721], [7.204, 10.381, 16.976], [7.454, 1.62, 20.772], [5.593, 2.054, 17.083], [5.612, 5.622, 19.068], [6.523, 6.682, 14.437], [7.212, 3.539, 18.366], [5.649, 4.155, 17.331], [7.0, 7.786, 10.313], [3.944, 6.872, 20.757], [8.891, 0.134, 15.883], [0.458, 8.12, 22.342], [5.708, 9.265, 22.769], [2.206, 0.215, 21.255], [7.456, 9.592, 20.951], [7.006, 5.872, 16.72], [5.707, 0.64, 19.207], [3.954, 9.597, 20.958], [2.122, 9.938, 17.201], [0.456, 2.872, 22.362], [3.984, 1.544, 18.566], [9.207, 6.822, 22.709], [0.383, 1.652, 18.55], [9.206, 5.453, 21.241], [2.205, 5.46, 21.246], [3.899, 6.706, 18.655], [3.805, 5.646, 16.823], [5.709, 4.019, 22.78], [10.273, 2.53, 14.227], [3.978, 3.535, 18.307], [5.704, 6.825, 22.708], [0.458, 1.624, 20.775], [7.456, 2.87, 22.358], [2.277, 5.486, 19.008], [8.121, 7.992, 17.828], [9.204, 9.263, 22.767], [1.184, 4.614, 15.493], [9.833, 3.591, 15.805], [9.207, 0.209, 21.25], [2.591, 9.424, 15.245], [7.454, 6.866, 20.753], [3.825, 7.759, 15.839], [6.473, 6.812, 11.978], [2.178, 2.136, 17.431], [1.616, 5.653, 13.611], [2.182, 4.24, 17.412], [3.294, 9.584, 12.684], [9.665, 0.02, 13.9], [7.69, 6.323, 18.713], [8.352, 7.757, 12.651], [2.12, 0.36, 19.087], [6.006, 4.071, 15.328], [2.76, 6.869, 14.468], [8.58, 4.84, 14.936]]}, "structure_after_r2SCAN": {"cell_angstrom": [10.5, 10.5, 28.0], "elements": "O O Si Si Si Si O Si O O O Si O O O O O O O O Si Si Si Si O O O O O O O Si O O O O O O Si O Si O O O Si Si Si Si O O Si Si Si O O O Si O O O O O O Si Si Si O O O O O O Hf O O O Hf O Hf O O Hf Hf O Hf O O O O Hf O Hf Hf O O O O O O O O O O O O O O O O Hf O O Hf Hf O Hf O O O O Hf Hf Hf O Hf Hf Hf Hf O O O O O O Hf O O O O Hf Hf O O Hf Zr O Zr Zr O O Zr O O O O O", "tags": "010000111110011101010010010000100010011011011011111011111011000100110000112111222221222122211122112221212111111212222112121212211211222112112121111111111111", "positions_angstrom": [[1.488, 1.186, 7.019], [3.74, 1.556, 9.788], [5.208, 3.607, 6.363], [2.001, 6.512, 8.584], [0.108, 1.765, 7.714], [2.524, 10.424, 6.793], [0.034, 3.821, 11.239], [6.675, 5.355, 14.931], [3.476, 4.19, 10.105], [5.016, 2.694, 11.769], [6.906, 0.757, 14.31], [10.142, 4.735, 8.014], [2.964, 9.984, 8.312], [5.771, 9.006, 12.553], [4.51, 9.584, 10.345], [7.986, 8.954, 14.97], [0.076, 7.246, 5.22], [9.483, 8.081, 10.335], [6.92, 10.474, 6.232], [8.407, 2.174, 16.493], [5.449, 0.636, 6.566], [6.545, 5.991, 6.505], [3.554, 5.781, 10.876], [3.738, 6.014, 6.228], [5.057, 3.62, 7.98], [6.536, 3.761, 9.988], [7.717, 6.801, 5.749], [5.443, 2.107, 5.886], [2.614, 6.814, 5.396], [1.752, 9.341, 5.861], [2.469, 6.766, 10.095], [5.653, 4.68, 9.043], [9.348, 0.839, 7.204], [1.266, 7.563, 7.588], [3.896, 0.996, 14.176], [9.539, 5.99, 7.193], [3.376, 6.123, 7.813], [4.247, 7.279, 11.796], [8.998, 4.208, 10.825], [9.103, 8.836, 6.334], [2.699, 10.497, 13.85], [0.427, 1.883, 9.321], [10.342, 3.314, 7.233], [-0.16, 1.302, 11.735], [6.41, 3.561, 11.6], [9.23, 7.217, 6.149], [3.635, 2.757, 10.837], [-0.095, 1.259, 13.333], [5.11, 5.803, 10.218], [9.087, 4.332, 9.208], [0.682, 2.354, 10.852], [4.172, 0.146, 9.191], [4.326, 8.918, 11.797], [8.028, 3.173, 11.693], [8.614, 5.719, 11.33], [0.218, 6.775, 12.47], [9.385, 7.141, 11.666], [7.96, 9.428, 8.429], [2.174, 2.418, 11.489], [7.96, 10.11, 11.08], [6.523, 4.466, 5.937], [3.907, 4.44, 5.8], [3.986, 0.092, 6.046], [8.058, 8.917, 9.971], [1.427, 7.761, 5.971], [8.323, 10.082, 7.002], [6.259, 4.888, 12.505], [2.892, 5.182, 12.259], [5.176, 6.732, 6.038], [1.083, 5.178, 8.624], [6.45, 5.825, 8.156], [5.37, 0.556, 8.185], [5.271, 0.66, 15.537], [5.006, 9.129, 15.18], [7.062, 4.476, 20.808], [-0.124, 0.268, 16.823], [7.601, 9.783, 13.008], [8.874, 5.604, 19.031], [7.063, 8.257, 22.187], [0.067, 7.01, 20.605], [3.562, 4.482, 20.817], [5.313, 5.593, 21.091], [3.56, 8.26, 22.192], [2.257, 8.163, 17.389], [5.313, 0.349, 21.099], [0.062, 4.481, 20.817], [8.812, 1.711, 22.579], [3.604, 0.213, 16.969], [1.811, 1.716, 22.587], [3.562, 3.012, 22.211], [5.312, 1.713, 22.577], [6.605, 8.124, 16.121], [6.971, 1.688, 18.348], [-0.18, 3.642, 17.627], [1.812, 9.408, 22.624], [1.812, 4.161, 22.63], [1.393, 0.891, 13.746], [8.775, 0.91, 18.926], [8.809, 4.156, 22.629], [0.065, 9.735, 20.807], [3.555, 1.763, 20.624], [4.859, 7.827, 17.326], [1.811, 6.966, 22.57], [6.853, 10.496, 16.857], [7.061, 1.758, 20.622], [5.219, 2.172, 16.93], [5.218, 5.725, 18.926], [6.246, 6.793, 14.287], [6.809, 3.662, 18.231], [5.259, 4.273, 17.173], [6.912, 7.809, 10.278], [3.55, 7.011, 20.606], [8.546, 0.265, 15.782], [0.064, 8.258, 22.192], [5.314, 9.404, 22.619], [1.812, 0.354, 21.104], [7.062, 9.731, 20.8], [6.657, 5.951, 16.552], [5.321, 0.752, 19.052], [3.561, 9.736, 20.807], [1.764, 10.041, 17.047], [0.062, 3.011, 22.211], [3.606, 1.66, 18.414], [8.814, 6.961, 22.559], [0.014, 1.762, 18.408], [8.812, 5.592, 21.091], [1.812, 5.598, 21.096], [3.524, 6.831, 18.523], [3.445, 5.753, 16.697], [5.315, 4.158, 22.63], [10.003, 2.589, 14.146], [3.604, 3.646, 18.172], [5.31, 6.964, 22.557], [0.064, 1.763, 20.624], [7.062, 3.009, 22.207], [1.906, 5.615, 18.869], [7.786, 8.078, 17.689], [8.811, 9.402, 22.617], [0.875, 4.694, 15.366], [9.504, 3.691, 15.677], [8.814, 0.348, 21.1], [2.283, 9.482, 15.1], [7.061, 7.005, 20.603], [3.503, 7.852, 15.713], [6.361, 6.848, 11.937], [1.807, 2.251, 17.297], [1.46, 5.614, 13.5], [1.82, 4.359, 17.284], [3.071, 9.58, 12.565], [9.398, 0.102, 13.822], [7.293, 6.42, 18.565], [8.226, 7.801, 12.622], [1.74, 0.464, 18.931], [5.598, 4.189, 15.169], [2.536, 6.905, 14.321], [8.227, 4.892, 14.799]]}, "run_times": ["melt and quench of 2 cells with the learned potential PET-MAD, 64 runs (156 atoms): 1,876 to 5,556 s each on 4 vCPUs (AMD EPYC, Intel Xeon).", "r²SCAN relaxation, 128 runs (156 atoms): 100 to 693 s each on 16 vCPUs (AMD EPYC, Intel Xeon).", "HSE06 single point, 4 runs (156 atoms): 367 to 879 s each on 16 vCPUs (AMD EPYC, Intel Xeon)."]}